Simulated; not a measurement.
{"formula": "KCu4Se3", "space_group": "P4/mmm", "property": "Bader charges", "method": {"name": "r²SCAN, with Bader's analysis of the density", "program": "our DFT code", "known_error": "In our tests on over 100 crystals, our DFT code's and VASP's mean charges of an element differed by 0.01 e in the median, and by about 0.3 e at most, in perchlorates, where our DFT code's match a calculation with all the electrons."}, "notes": ["Sites are numbered by element in the order of the structure's list, and are given only where an element's atoms differ by 0.05 e or more.", "A Bader charge is not an oxidation state: in a salt it's usually smaller, and in an alloy it also counts how the atoms share the space.", "Our own script averages the atoms' charges, and gives any maximum of the density on a bond between two like atoms of a non-metal or metalloid to those atoms.", "Electrons between the atoms, as in an electride, count as an atom's unless the density has a maximum there."], "structure": {"cell": {"a": 3.975, "c": 9.829}, "sites": [["K", "1a", 0, 0, 0], ["Cu", "4i", 0, 0.5, 0.339], ["Se", "1b", 0, 0, 0.5], ["Se", "2h", 0.5, 0.5, 0.1996]], "relaxed_in": "r²SCAN", "starting_structure": "a measured one from the Crystallography Open Database"}, "values": {"mean_charges_e": {"K": 0.82, "Cu": 0.41, "Se": -0.82}, "charges_of_unlike_sites_e": {"Se1": -0.75, "Se2": -0.85}, "mean_basin_volumes_Å3": {"K": 20.8, "Cu": 13.6, "Se": 26.8}}, "ground_state": {"method": "r²SCAN", "program": "our DFT code", "energy_above_hull_meV_per_atom": 13, "magnetic_order": "none"}, "run_times": {"this_property": ["Our DFT code, r²SCAN single point with Bader charges (8 atoms, 588 k-points): 27 s on 4 vCPUs (AMD EPYC)."]}}